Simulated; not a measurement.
{"formula": "Ti6Nb5Pd", "space_group": "Immm", "property": "magnetic ground state among collinear orders", "method": {"name": "r²SCAN", "program": "our DFT code", "known_error": "On metals with no moment on V to Ni or in an f shell in our tests, it told rightly whether a magnet has a net moment or is an antiferromagnet in 4 of 7, gave moments to 7 of 18 that have no magnetic order, and made weak magnets' moments several times too large. Its competing phases and elements may have used any of our builds. Put on one zero, their energies agreed within 0.13 meV per atom in nine of ten, but about one magnetic run in fifty ended in another state."}, "notes": ["The moments are spins alone, and a site's is that within a sphere whose radius is about 0.4 of its atom's shortest bond.", "A label such as Ti1 counts that element's sites, in the structure's order."], "caution": "Some of these results are doubtful; see the notes after them.", "values": {"magnetic_order": "antiferromagnetic", "kind_of_order_is_decided_in_this_method": false, "net_moment_μB_per_formula_unit": 0.0, "site_moments_μB": {"Ti1": [0.31, -0.31], "Ti2": [0.4, -0.4]}, "list_of_orders": [{"order": "the ground state's order (spins opposed in all of the Ti1–Ti1 pairs at 3.11 Å)", "energy_meV_per_magnetic_atom": -1.1}, {"order": "no moments", "energy_meV_per_magnetic_atom": 0}]}, "structure": {"cell": {"a": 4.574, "b": 6.593, "c": 13.553}, "sites": [["Ti", "4g", 0, 0.261, 0], ["Ti", "8l", 0, 0.2447, 0.3357], ["Nb", "2b", 0, 0.5, 0.5], ["Nb", "4i", 0, 0, 0.1608], ["Nb", "4j", 0.5, 0, 0.3258], ["Pd", "2c", 0.5, 0.5, 0]], "relaxed_in": "r²SCAN", "starting_structure": "a calculated one from the Alexandria database"}, "ground_state": {"method": "r²SCAN", "program": "our DFT code", "energy_above_hull_meV_per_atom": 73}, "repeats": [{"of": "relaxation and ground state", "report": ["VASP relaxed Ti₆Nb₅Pd again in r²SCAN, from our DFT code's structure but with its own starting spins, with VASP's own PAW files and energies of the elements. Our DFT code's values are in brackets.", "It has space group Immm, with a = 4.578 Å (4.574 Å), b = 6.579 Å (6.593 Å), c = 13.590 Å (13.553 Å), and no atom shifted by more than 0.013 Å within the cell.", "Formation energy: −0.043 eV per atom (−0.041).", "Volume: 17.06 Å³ per atom (17.03).", "Gap: 0.00 eV (0.00).", "Net moment: 0.00 μB per formula unit (0.00).", "Largest site moment: 0.44 μB (0.40).", "Magnetism: undecided, since the lowest states are too close to rank with confidence. The results here are for one of them, which is antiferromagnetic, with no net moment. Spins are opposed in all of the Ti1–Ti1 pairs at 3.17 Å and in all of the Ti1–Ti2 pairs at 3.20 Å. The spins form alternating (110) layers, 1.9 Å apart. The moments within atomic spheres, whose radii are about 0.4 of each atom's shortest bond and so grow with it, are Ti1 ±0.34, Ti2 ±0.44 μB. DFT often gives a metal weak moments that the real one lacks, so these may not be real.", "This is the lowest state found from 14 collinear starts. On the structure relaxed from parallel spins, rougher runs with fewer k-points give the states these energies in meV per Ti, by the share of Ti1–Ti1 pairs that are opposed: this order (all at 3.08 Å), −1.7; no moments, 0. With each relaxed and with the full k-points, this state lies 2.1 meV per Ti below the state without moments."], "run_times": {"this_calculation": ["VASP, r²SCAN single point, 3 runs (12 atoms, light settings): from 7.2 min to 11 min (both of those: 24 k-points, spin-polarised) on 4 vCPUs, summing to 26 min.", "VASP, r²SCAN single point, 14 runs: from 7.2 min (12 atoms, 160 k-points, spin-polarised, light settings) to 96 min (12 atoms, 240 k-points, spin-polarised) on 16 vCPUs, summing to 5.5 h.", "The learned potential PET-OMat, finite-difference Hessian to precondition DFT's relaxation, 4 runs (12 atoms): 10 to 12 s each on 4 vCPUs (AMD EPYC), summing to 44 s.", "VASP, r²SCAN relaxation, 4 runs (12 atoms): from 13 min (120 k-points, 4 steps) to 1.9 h (240 k-points, spin-polarised, 4 steps) on 16 vCPUs (AMD EPYC), summing to 2.7 h.", "VASP, r²SCAN single point with band energies (12 atoms, 240 k-points, bands at 116 k-points, spin-polarised): 37 min on 16 vCPUs (AMD EPYC).", "Together these used 143 vCPU-hours."]}}], "notes_on_the_results": {"notes": ["By their coarse meshes of k-points, the list's energies can be several meV off.", "The magnetic order is undecided, since the lowest states are too close to rank with confidence. The values are for one of them. Spins are opposed in all of the Ti1–Ti1 pairs at 3.15 Å and in all of the Ti1–Ti2 pairs at 3.19 Å. The spins form alternating (110) layers, 1.9 Å apart. DFT often gives a metal weak moments that the real one lacks, so this one's may not be real.", "This is the lowest state found from 14 collinear starts. The list's distances and energies, per Ti, are from rougher runs with fewer k-points, on the structure relaxed from parallel spins. With the two compared states relaxed and with the full k-points, this state lies 1.5 meV per Ti below the state without moments."]}}